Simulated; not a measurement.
{"formula": "BaZn2", "space_group": "C2/m", "property": "relaxed structure and formation energy", "method": {"name": "r²SCAN", "program": "dft", "known_error": "On alloys and other crystals with few anions or none in our tests, it missed measured formation enthalpies by 0.05 eV per atom and volumes by 1.5% on average. Its competing phases and elements may have used any of our builds. Put on one zero, their energies agreed within 0.13 meV per atom in nine of ten, but about one magnetic run in fifty ended in another state."}, "notes": ["The hull is built from a list of measured and predicted phases of these elements, in the same method. Most of those were relaxed by a learned potential and then loosely by DFT, which in a few left the potential's cell as it was.", "The states at the Fermi level are averaged over about 0.1 eV.", "A label such as Zn1 counts that element's sites, in the structure's order.", "The formation energy is relative to bcc Ba and hcp Zn."], "values": {"formation_energy_eV_per_atom": -0.187, "energy_above_hull_meV_per_atom": 41, "cohesive_energy_eV_per_atom": 1.85, "band_gap_eV": 0.0, "states_at_fermi_level_per_eV_per_atom": 0.47, "unenhanced_sommerfeld_coefficient_mJ_per_K2_per_mol_of_atoms": 1.1, "density_g_per_cm3": 5.24, "volume_Å3_per_atom": 28.33, "magnetic_order": "none", "dimensions_of_bonding": 3, "is_polar": false, "nearest_neighbours_Å": {"Zn–Zn": 2.54, "Ba–Zn": 3.36}, "neighbours": {"Ba": "10 Zn at 3.36 to 3.71 Å and 3 Ba (1 at 3.85 and 2 at 4.23 Å)", "Zn1": "3 Zn (2 at 2.54 and 1 at 2.67 Å) and 5 Ba (3 at 3.36, 1 at 3.38 and 1 at 3.71 Å) [2 more Zn at 3.28 Å]", "Zn2": "4 Zn (2 at 2.54, 1 at 2.62 and 1 at 2.67 Å) and 5 Ba (1 at 3.47, 2 at 3.54 and 2 at 3.65 Å)"}, "lowest_mixture_of_other_formulas": [{"formula": "Ba2Zn3", "space_group": "Immm", "share_of_atoms": 0.714, "formation_energy_eV_per_atom": -0.215, "structure_is_from": "Alexandria"}, {"formula": "BaZn5", "space_group": "Cmcm", "share_of_atoms": 0.286, "formation_energy_eV_per_atom": -0.26, "structure_is_from": "the Materials Project"}], "energy_above_that_mixture_meV_per_atom": 41}, "structure": {"cell": {"a": 10.66, "b": 4.629, "c": 6.929, "beta": 96.13}, "sites": [["Ba", "4i", 0.1223, 0, 0.3148], ["Zn", "4i", 0.1881, 0, 0.8509], ["Zn", "4i", 0.3998, 0, 0.0939]], "relaxed_in": "r²SCAN", "before_relaxation": {"source": "a calculated one from the Alexandria database", "space_group": "C2/m", "cell": {"a": 10.79, "b": 4.729, "c": 6.973, "beta": 96.14}, "sites": [["Ba", "4i", 0.1234, 0, 0.3091], ["Zn", "4i", 0.1858, 0, 0.8394], ["Zn", "4i", 0.3993, 0, 0.0964]]}}, "notes_on_the_results": {"notes": ["DFT reaches this structure both by itself and after a learned potential has taken the relaxation's first steps. No distortion of lower symmetry was looked for, except any that an order of spins or orbitals brings, so the crystal may be unstable against one.", "Another structure of this formula, one from the Materials Project in space group C2/c, lies 16 meV per atom below the crystal. That structure has a formation energy of −0.203 eV per atom and 25.7 Å³ per atom, and is listed with 6 atoms in its primitive cell. On its own mesh of k-points, that structure's gap is zero in r²SCAN. The Materials Project or the COD lists a sample in that space group.", "No lower state came from starting with parallel or opposed spins. The first, coarse run had moments, which died in the relaxation."]}, "run_times": {"relaxation_and_ground_state": ["The learned potential PET-MAD, first guess at the structure, which DFT may not use (6 atoms): 9 s on 4 vCPUs (AMD EPYC).", "r²SCAN single point, 11 runs (6 atoms): from 12 s (200 k-points, light settings) to 36 s (576 k-points) on 4 vCPUs (Intel Xeon), summing to 3.9 min.", "r²SCAN single point, 4 runs (12 atoms, 120 k-points, spin-polarised, light settings): 10 to 16 s each on 16 vCPUs (Intel Xeon), summing to 49 s.", "r²SCAN relaxation (6 atoms, 288 k-points, spin-polarised, 8 steps): 35 s on 16 vCPUs (Intel Xeon).", "r²SCAN relaxation (6 atoms, 100 k-points, 4 steps): 16 s on 4 vCPUs (Intel Xeon).", "r²SCAN single point with band energies (6 atoms, 288 k-points, bands at 396 k-points): 21 s on 16 vCPUs (Intel Xeon).", "Together these used 45 vCPU-minutes."]}}